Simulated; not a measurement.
{"formula": "EuReO4", "space_group": "Cmcm", "property": "electric field gradients and quadrupole couplings", "method": {"name": "r²SCAN", "program": "dft", "known_error": "In our tests on 74 crystals, none a known magnet or with a U, 83 quadrupole couplings lay typically 10% from the measured ones, but small ones can be far off, and in four salts with nearly degenerate d orbitals Fe's Mössbauer splittings were mostly 1.6 to 3 times too large."}, "notes": ["The gradients are for atoms at rest. Vzz is the tensor's principal value of largest size. A coupling is the size of eQVzz/h, for the isotope's tabulated quadrupole moment Q (Stone, IAEA, INDC(NDS)-0833, 2021). A site's number counts its element's sites in the structure's order. The gradients are calculated with harder PAW data than usual, which can change the gradients at elements other than Re by about a tenth.", "Spin–orbit coupling is left out, which can move the gradients at and beside Eu and Re. In our tests it moved some heavy elements' by next to nothing, and Bi's in Bi₂Se₃ by over half.", "The gradients are those of the magnetic state, whose order, uneven filling of the orbitals or slight distortion can give a site a gradient or an asymmetry that the structure's symmetry forbids. Where it makes a site's atoms differ, the largest is given. An NQR line leaves out the hyperfine field of that order, which would split it.", "The remaining notes are on the crystal's structure and ground state.", "r²SCAN puts Eu's filled 4f levels too high, which narrows the gap of a compound of divalent Eu or closes it, and its volume can be 5% too small. It also binds trivalent Eu too weakly, by about 0.6 eV for each Eu atom beyond its usual error, in our test against measurement.", "Without a U, r²SCAN can turn an insulating oxide or halide with moments into a metal.", "r²SCAN can choose the wrong magnetic order in a metal."], "caution": "Some of these results are doubtful; see the notes after them.", "values": {"sites": {"Eu": {"Vzz_1e21_V_per_m2": null}, "Re": {"Vzz_1e21_V_per_m2": 9.5, "asymmetry": 0.06, "Vzz_axis": "along a (towards a neighbouring O)", "isotope": "187Re", "quadrupole_coupling_size_MHz": 446, "highest_NQR_line_MHz": 134}, "O1": {"Vzz_1e21_V_per_m2": 2.87, "asymmetry": 0.37, "isotope": "17O", "quadrupole_coupling_size_MHz": 1.78, "highest_NQR_line_MHz": 0.519}, "O2": {"Vzz_1e21_V_per_m2": 5.01, "asymmetry": 0.22, "isotope": "17O", "quadrupole_coupling_size_MHz": 3.1, "highest_NQR_line_MHz": 0.921}, "O3": {"Vzz_1e21_V_per_m2": 3.87, "asymmetry": 0.12, "isotope": "17O", "quadrupole_coupling_size_MHz": 2.4, "highest_NQR_line_MHz": 0.717}}}, "structure": {"cell": {"a": 3.818, "b": 15.177, "c": 5.534}, "sites": [["Eu", "4c", 0, 0.3114, 0.25], ["Re", "4c", 0, 0.084, 0.25], ["O", "4a", 0, 0, 0], ["O", "4c", 0, 0.5863, 0.25], ["O", "8f", 0, 0.1783, 0.0117]], "relaxed_in": "r²SCAN", "starting_structure": "a guess, made by putting other elements into another crystal's structure, and relaxing or resizing it with learned potentials"}, "ground_state": {"method": "r²SCAN", "program": "dft", "energy_above_hull_meV_per_atom": 0, "magnetic_order": "antiferromagnetic", "kind_of_order_is_decided_in_this_method": false}, "notes_on_the_results": {"notes": ["In 10²¹ V/m², Vzz comes out as +20.6 (asymmetry 0.51) at Eu. That isn't given as a value, since the f shell isn't half full, and this calculation can't be relied on for which of its orbitals are filled.", "At Re, a coarser mesh of k-points changes the gradient by 7%.", "By Löwdin's projections, Re's d orbitals hold 4.80 electrons, and dxy + dx²−y² − (dxz + dyz)/2 − dz² is +0.06, with z along the axis of Vzz. These counts move charge from anions to cations, so they compare only between sites with like neighbours, and to about 0.03 electron. A positive imbalance makes Vzz more positive, but uneven p orbitals, which aren't counted, often outweigh it.", "At O1, O2 and O3, a coarser mesh of k-points may change the gradient by up to a quarter, or by 0.04 × 10²¹ V/m² where it is small.", "The remaining notes are on the crystal's structure and ground state.", "Its Eu has a moment of about 6 μB, which marks it as trivalent, or nearly so. The real trivalent ion has no moment in its ground state, since its orbital moment, which is left out here, cancels its spin. r²SCAN also puts its one empty majority-spin 4f level at or just above the Fermi level, which closes any real gap or makes it far too narrow.", "The magnetic order is undecided, since the lowest states are too close to rank with confidence."]}, "run_times": {"this_property": ["r²SCAN single point with electric field gradients, 2 runs (24 atoms, spin-polarised, 800 eV cutoff): 2.2 min (280 k-points) and 5.1 min (576 k-points) on 16 vCPUs (AMD EPYC).", "r²SCAN single point (24 atoms, 280 k-points, spin-polarised): 51 s on 16 vCPUs (AMD EPYC).", "Together these used 2.2 vCPU-hours."]}}